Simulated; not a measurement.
{"material": "amorphous La₄₇Ga₂₉W₁₄Si₁₀ oxide", "family": "optical oxide films and glasses", "design": {"base": "La", "second": "Ga", "second_percent": 29, "third": "W", "third_percent": 14, "fourth": "Si", "fourth_percent": 10}, "nominal_atomic_percent": {"Ga": 10.51, "La": 17.03, "O": 63.77, "Si": 3.62, "W": 5.07}, "method": "One cell of this glass, which learned potentials quenched from the melt and DFT then relaxed. One cell's values scatter about the glass's. Springs kept the hot anions from pairing. So fast a quench leaves more disorder than a real glass has, and the composition may really crystallise or unmix. VASP then calculated the cells in r²SCAN+rVV10 at one k-point, without spin. A cell counts as relaxed if no force is over 0.15 eV/Å. A learned potential proposes how the ions follow a strain or a field, and directions in which it slides are pinned. That can leave one cell's modulus a fifth too high. The moduli are Voigt's averages, an upper bound. Neighbours are counted within 1.32 times the cation's usual distance to its three nearest anions, and their means are over the cations. The mean bond length averages each kind of bond's median. The formation energy is from the elements' crystals and molecules, whose runs had their own cutoff and k-meshes, with no correction. The electrons' responses are plain r²SCAN's. The spectrum is of independent electrons on a finer mesh, with the empty bands raised by HSE06's shift. Tauc's line is fitted where α is 30,000 to 200,000 per cm, and no gap is given where it ends well below the cells' lowest transitions. The index is at 633 nm, from ε∞ in a finite field, with that spectrum's dispersion.", "check_against_measurements": {"summary": "Against measurements on dense films and bulk glasses of oxides and oxynitrides, this method's mean error, and its root-mean-square error in a change, were: density 1% low and 5% (45 cases); Young's modulus 18% low and 21% (29 cases); index 1% high and 3% (34 cases); dielectric constant κ 3% low and 37% (76 cases); Tauc gap 13% low and 23% (31 cases, and 1 with no value). Over amorphous materials of all sorts, they were 1% high and 2% for 50 bond lengths, and 1% high and 13% for 53 coordination numbers. No formation energy or thermal conductivity was compared.", "properties": {"density": {"bar": "met", "least_change_taken_as_resolved": "12%"}, "Young's modulus": {"bar": "missed, with an error in a change of 21% (23% among films), against a bar of 11% and 64% for predicting no change", "least_change_taken_as_resolved": "26%"}, "refractive index": {"bar": "missed, with an error in a change of 4.1% among films, against a bar of 3.5% and 19% for predicting no change", "least_change_taken_as_resolved": "7%"}, "dielectric constant κ": {"bar": "missed, with an error in a change of 37% (45% among films), against a bar of 15% and 90% for predicting no change", "least_change_taken_as_resolved": "57%"}, "Tauc gap": {"bar": "missed, with an error in a change of 23%, against a bar of 9% and 39% for predicting no change", "least_change_taken_as_resolved": "26%"}, "mean bond length": {"bar": "missed, with an error in a change of 2.7% among films, against a bar of 2% and 22% for predicting no change", "least_change_taken_as_resolved": "4%"}, "mean coordination number": {"bar": "missed, with an error in a change of 13% (15% among films), against a bar of 10% and 69% for predicting no change", "least_change_taken_as_resolved": "17%"}}}, "known_limit": "In the comparison with measurements, five of nine films with much La or Zr had a calculated κ of 1.6 to 1.8 times the measured one, though two of LaLuO₃ had a third too little. So a rise in κ that comes from adding either may not be real.", "atoms_in_the_cell": {"Ga": 11, "La": 17, "O": 63, "Si": 3, "W": 5}, "density_g_per_cm3": 5.654, "youngs_modulus_gpa": 62.333, "mean_coordination": 5.556, "mean_bond_length_angstrom": 2.206, "formation_energy_ev_per_atom": -2.946, "bulk_modulus_gpa": 72.338, "shear_modulus_gpa": 22.978, "failures": [], "structure_from_the_learned_potential": {"cubic_cell_side_angstrom": 11.498, "positions_angstrom": {"Ga": [[8.421, 4.859, 4.427], [6.16, 8.271, 8.091], [2.448, 1.044, 8.173], [6.524, 1.698, 10.834], [8.536, 10.927, 0.344], [8.736, 6.59, 8.722], [10.105, 2.332, 4.462], [9.68, 5.623, 11.388], [10.787, 1.266, 1.426], [7.066, 6.214, 6.331], [1.969, 9.849, 6.974]], "La": [[1.805, 1.15, 4.24], [2.972, 2.262, 0.722], [6.764, 8.031, 0.432], [4.424, 10.686, 9.845], [0.405, 5.126, 3.011], [4.695, 8.145, 4.341], [8.621, 10.323, 8.721], [0.563, 10.533, 10.423], [5.563, 11.423, 6.194], [5.035, 3.413, 4.088], [1.432, 5.381, 10.8], [5.377, 4.948, 9.794], [3.117, 7.308, 7.89], [10.369, 8.026, 5.086], [5.185, 11.097, 2.133], [11.272, 4.418, 6.714], [7.393, 2.918, 7.177]], "O": [[9.356, 8.982, 3.223], [4.727, 3.651, 1.789], [3.145, 5.061, 8.688], [7.301, 2.096, 1.021], [7.706, 10.842, 2.002], [3.333, 9.073, 2.518], [11.158, 5.872, 0.87], [5.662, 7.394, 6.493], [6.709, 4.719, 5.329], [10.059, 0.618, 5.025], [10.028, 2.905, 8.234], [10.358, 6.727, 7.799], [10.403, 4.635, 10.001], [8.337, 9.359, 10.946], [1.897, 2.83, 7.795], [10.642, 0.854, 9.702], [2.777, 6.613, 0.798], [3.66, 1.323, 2.895], [5.464, 5.997, 0.537], [2.484, 5.362, 6.221], [4.984, 3.954, 7.292], [4.915, 1.011, 11.414], [0.879, 2.934, 10.283], [6.678, 8.721, 2.938], [7.265, 3.675, 3.099], [7.966, 8.105, 8.026], [4.25, 5.913, 3.172], [9.612, 9.918, 6.419], [8.486, 6.674, 10.509], [7.787, 10.617, 4.623], [9.564, 1.967, 2.682], [4.892, 10.409, 4.294], [2.501, 9.552, 8.763], [0.969, 1.499, 1.933], [8.054, 0.453, 6.866], [6.142, 1.957, 5.463], [9.198, 3.528, 5.555], [5.239, 9.661, 0.294], [1.067, 7.058, 9.145], [0.871, 7.589, 3.293], [6.604, 2.978, 9.572], [11.189, 5.834, 5.112], [6.106, 10.087, 8.202], [1.678, 0.121, 6.709], [7.589, 5.373, 7.922], [4.242, 0.764, 7.967], [5.124, 7.409, 9.316], [2.224, 4.311, 1.808], [8.454, 6.597, 5.155], [0.303, 3.008, 4.634], [10.329, 11.21, 0.662], [7.737, 0.39, 10.449], [1.019, 10.383, 3.503], [3.256, 8.889, 6.076], [10.775, 9.091, 9.098], [9.574, 4.543, 2.975], [1.063, 9.225, 0.806], [3.587, 4.33, 11.122], [8.268, 4.649, 0.641], [9.965, 2.592, 0.241], [3.197, 2.859, 5.536], [0.671, 8.429, 6.925], [2.249, 0.562, 9.968]], "Si": [[11.444, 7.867, 8.298], [8.932, 11.187, 5.704], [7.954, 9.727, 3.213]], "W": [[1.556, 9.032, 2.493], [10.66, 2.671, 9.947], [3.965, 5.355, 1.443], [8.399, 3.289, 1.791], [3.202, 3.945, 7.067]]}}, "structure_relaxed_by_dft": {"cubic_cell_side_angstrom": 11.472, "positions_angstrom": {"Ga": [[8.365, 4.853, 4.395], [6.166, 8.262, 8.098], [2.431, 1.107, 8.179], [6.502, 1.698, 10.814], [8.517, 10.885, 0.317], [8.73, 6.551, 8.707], [10.063, 2.343, 4.434], [9.604, 5.567, 11.359], [10.753, 1.222, 1.408], [7.061, 6.223, 6.318], [1.971, 9.867, 6.95]], "La": [[1.793, 1.173, 4.248], [2.935, 2.252, 0.711], [6.744, 8.024, 0.445], [4.405, 10.668, 9.834], [0.402, 5.108, 2.983], [4.744, 8.129, 4.348], [8.629, 10.308, 8.68], [0.589, 10.5, 10.373], [5.543, 11.396, 6.197], [5.006, 3.41, 4.069], [1.402, 5.354, 10.75], [5.385, 4.953, 9.77], [3.133, 7.313, 7.849], [10.379, 8.002, 5.076], [5.213, 11.124, 2.137], [11.217, 4.39, 6.696], [7.358, 2.911, 7.158]], "O": [[9.4, 8.965, 3.207], [4.745, 3.66, 1.76], [3.148, 5.073, 8.671], [7.22, 2.005, 1.082], [7.704, 10.775, 1.984], [3.359, 8.994, 2.572], [11.106, 5.814, 0.846], [5.631, 7.386, 6.504], [6.652, 4.747, 5.289], [10.057, 0.628, 5.013], [9.953, 2.871, 8.187], [10.341, 6.702, 7.746], [10.319, 4.617, 9.93], [8.293, 9.325, 10.87], [1.859, 2.891, 7.79], [10.615, 0.824, 9.644], [2.709, 6.586, 0.814], [3.65, 1.337, 2.891], [5.422, 6.024, 0.521], [2.594, 5.414, 6.177], [5.003, 3.929, 7.31], [4.874, 1.018, 11.372], [0.825, 2.928, 10.289], [6.717, 8.642, 2.951], [7.232, 3.599, 3.126], [7.97, 8.069, 7.975], [4.248, 5.918, 3.162], [9.623, 9.897, 6.404], [8.4, 6.637, 10.491], [7.795, 10.575, 4.602], [9.526, 1.917, 2.664], [4.937, 10.406, 4.274], [2.473, 9.553, 8.753], [0.96, 1.48, 1.925], [8.035, 0.449, 6.842], [6.111, 1.945, 5.443], [9.15, 3.53, 5.539], [5.226, 9.671, 0.312], [1.078, 7.007, 9.088], [0.835, 7.561, 3.253], [6.612, 2.992, 9.564], [11.182, 5.812, 5.094], [6.093, 10.08, 8.218], [1.669, 0.172, 6.706], [7.568, 5.341, 7.899], [4.227, 0.803, 7.963], [5.115, 7.401, 9.315], [2.233, 4.271, 1.851], [8.447, 6.596, 5.126], [0.295, 3.014, 4.607], [10.315, 11.139, 0.623], [7.73, 0.404, 10.405], [1.091, 10.339, 3.625], [3.301, 8.929, 6.082], [10.752, 9.043, 9.076], [9.53, 4.479, 2.949], [1.154, 9.372, 0.851], [3.559, 4.329, 11.097], [8.186, 4.581, 0.626], [9.872, 2.552, 0.225], [3.183, 2.852, 5.549], [0.697, 8.414, 6.891], [2.239, 0.598, 9.978]], "Si": [[11.431, 7.836, 8.255], [8.93, 11.162, 5.683], [7.979, 9.676, 3.203]], "W": [[1.582, 9.023, 2.536], [10.58, 2.641, 9.908], [3.942, 5.347, 1.437], [8.349, 3.224, 1.789], [3.22, 3.969, 7.061]]}}, "run_times": ["melt and quench on the learned potential PET-MAD-S 1.6 (with VASP's single points, to correct its pressure), 6 runs (97 to 102 atoms): 5,119 to 8,809 s each on 4 vCPUs (AMD EPYC, Intel Xeon).", "r²SCAN+rVV10 relaxation in VASP, 6 runs (97 to 102 atoms): 1,528 to 4,637 s each on 16 vCPUs (AMD EPYC).", "r²SCAN response to a field in VASP, 4 runs (99 to 102 atoms): 4,231 to 8,732 s each on 16 vCPUs (AMD EPYC).", "r²SCAN+rVV10 force constants in VASP, 4 runs (99 to 102 atoms): 2,482 to 5,078 s each on 16 vCPUs (AMD EPYC, Intel Xeon).", "r²SCAN+rVV10 elastic constants in VASP, 6 runs (97 to 102 atoms): 3,405 to 9,690 s each on 16 vCPUs (AMD EPYC).", "HSE06 levels in VASP, 4 runs (99 to 102 atoms): 513 to 1,253 s each on 16 vCPUs (AMD EPYC).", "r²SCAN optical spectrum in VASP, 4 runs (99 to 102 atoms): 1,418 to 2,580 s each on 16 vCPUs (AMD EPYC)."]}